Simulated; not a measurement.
{"step": "Al(acac)I2* → AlI2* + acac*", "abbreviations": {"acac": "acetylacetonate, C5H7O2"}, "face": "θ-CuAl₂(001)", "about": "Part of a network of reactions for the thermal atomic layer deposition of CuAl2 on itself. The slab was cut from the crystal at rev-vdW-DF2's lattice (a = 6.044, c = 4.870 Å), and is 7.1 Å thick, with its lowest 55% of atoms held and Al outermost. In rev-vdW-DF2 it had the lowest surface energy of 29 endings of 9 low-index faces that aren't polar, each in its smallest cell, at chemical potentials midway between those of the film's equilibria with its two neighbouring solids. In rev-vdW-DF2's tests of this slab with Cl, CO and an adatom, a finer k-mesh than the energies' moved an energy of adsorption by up to 0.07 eV (5.8%), a wider cell (where the site was the same) by 0.02 eV (1.8%), and more held layers by 0.10 eV (8.0%), where the percentages are of those energies' mean size. The film is taken to be this form of the crystal, though it may grow in another, or be amorphous.", "method": "Plane-wave PAW DFT in our DFT code. rev-vdW-DF2 made the structures and vibrations, from starts that learned potentials proposed, and r²SCAN+rVV10, optB88-vdW and RPBE are single points on those structures. optB88-vdW is close kin to rev-vdW-DF2, so their agreement shows little, and RPBE has no dispersion, so it binds large fragments too weakly. A star marks what is adsorbed. Each fragment is alone in its cell on a clean face, where a film that grows is crowded and rough. Energies are electronic, with no zero-point energy unless they say so. The slab is Al80Cu30, with its lowest 60 atoms held, in a cell of 1.83 nm² by 25 Å, with a dipole correction. Its k-mesh is 2×2 shifted for structures and 3×3 for energies, which are extrapolated from a Gaussian smearing of 0.2 eV. Each energy had a search for lower electronic states. rev-vdW-DF2's also tested for a magnet, and the other methods have spin only where it found one. Wavenumbers are with the slab held still, so by the reduced mass the stretch of a bond to one of its atoms is too low, by up to about half where that atom is much the lighter. Reactants and products are each at their lowest found, and apart, from runs that aren't among those timed here. Free molecules and solids were relaxed in rev-vdW-DF2 too, in cells and meshes of their own, and each method has one cutoff for them and the slab. Atoms count as bonded within 1.22 times the sum of their covalent radii plus 0.1 Å, and hollows of different stacking aren't told apart.", "search": "The learned potential PET-MAD began 32 scans, and refined the lowest, which it also tried at 24 other places. Another learned potential climbed from 32 copies of the lowest tops. DFT tried 2 of the lowest paths, and a lower one may exist. Moves between sites and conformers are taken to be faster than the step. One calculator jumped between all these structures, which is the likely cause of any warning on its trajectory's energy.", "known_errors": ["Against 15 barriers of small molecules on Ru, Rh, Ir and NiAl, derived from measurements (three are those of functionals that match molecular beams, one of them RPBE), the mean absolute error was 0.41 eV (46% of the mean size) in rev-vdW-DF2, 0.50 (55%) in r²SCAN+rVV10, 0.35 (39%) in optB88-vdW and 0.16 (18%) in RPBE. On average rev-vdW-DF2 put the 7 from the gas 0.56 eV (77%) too low, the 5 splittings on the surface 0.29 eV (31%) too low and the 3 recombinations 0.28 eV (22%) too high. In rev-vdW-DF2, 29 differences between them of over 0.2 eV (0.87 on average) were 58% off, and 86% had the right sign. So rev-vdW-DF2 missed our pass mark (0.2 eV and 25%, with differences under 50% off and 85% right in sign). RPBE met it. Trends between faces are barely tested. No measured case had a halogen, a precursor or a large ligand, or was on Mo or a silicide.", "In all 26 whole reactions that were checked against tabulated enthalpies (of metal halides, carbonyls and RuO₄), all four methods put the way from the gaseous precursor to the film too far uphill, by a mean 1.6 to 1.9 eV a molecule (47% to 57% of the mean size). Their spread doesn't show this error, and how it's shared among the steps is unknown.", "A random 162 steps were searched again on PET-MAD alone, about three times as hard and from another seed. In rev-vdW-DF2 its top was over 0.1 eV lower (about 14% of a typical barrier) in 24, and that much higher in 11. Only 10 of the lower ones were converged saddles that lead to the products, and those were at most 0.5 eV lower.", "As a test of the program alone, VASP made r²SCAN+rVV10 single points on the same structures for 1099 steps of smaller fragments without spin. Its barriers differed from our DFT code's by a mean 0.004 eV (0.6% of their mean size), and by at most 0.03."], "outcome": "The top is a saddle that was converged on DFT's forces, with a negative curvature along its mode. DFT relaxations from its two sides gave the structures before and after it. Those could stop at 0.05 eV/Å, so either may be a shelf and no true minimum. It's the highest point of a path of several stages, not all of which DFT followed. The reactants are still whole on both sides of this saddle, so it only changes how they're bound. A further search went on from there towards the products, and its top lies 0.11 eV lower in rev-vdW-DF2.", "top_above_the_reactants_eV": {"rev-vdW-DF2": 0.98, "r²SCAN+rVV10": 0.93, "optB88-vdW": 1.03, "RPBE": 1.06, "range": "0.13 eV, 13% of their mean size (0.10 eV without RPBE)"}, "top_above_the_free_molecule_eV": {"rev-vdW-DF2": -1.31, "r²SCAN+rVV10": -1.35, "optB88-vdW": -1.44, "RPBE": 0.58, "range": "2.02 eV, 173% of their mean size (0.13 eV without RPBE)", "signs": "differ, but only by RPBE's"}, "rates": {"about": "By transition-state theory, at kT/h over the highest in free energy of the top and the two sides, with no tunnelling, diffusion or count of equivalent paths. Where two fragments meet, a constant is per site, and is to be multiplied by both coverages. The adsorbate's atoms vibrate harmonically on a rigid slab, with imaginary modes and those under 50 cm⁻¹ raised to that, which understates the entropy of what is loosely bound.", "°C": [200, 300, 400], "forward": {"rev-vdW-DF2_zero_point_change_to_the_top_eV": -0.03, "rev-vdW-DF2_prefactor_over_the_top_at_300_°C_per_s": "1.2e+13", "log10_rate_constant_per_s": {"rev-vdW-DF2": [3.0, 4.8, 6.0], "r²SCAN+rVV10": [3.4, 5.1, 6.4], "optB88-vdW": [2.4, 4.3, 5.7], "RPBE": [2.0, 4.0, 5.4], "range": [1.4, 1.1, 1.0], "range_without_RPBE": [1.0, 0.8, 0.7]}}, "backward": {"rev-vdW-DF2_zero_point_change_to_the_top_eV": -0.01, "rev-vdW-DF2_prefactor_over_the_top_at_300_°C_per_s": "3.5e+12", "log10_rate_constant_per_s": {"rev-vdW-DF2": [3.5, 5.1, 6.3], "r²SCAN+rVV10": [4.1, 5.6, 6.7], "optB88-vdW": [2.3, 4.1, 5.4], "RPBE": [1.4, 3.4, 4.8], "range": [2.7, 2.2, 1.9], "range_without_RPBE": [1.8, 1.5, 1.3]}}, "from_the_gas": {"about": "Of an ideal gas that is trapped at every collision, and then either leaves or takes this step, on 15 sites a nm².", "collisions_per_site_and_s_at_10_Pa": [4100.0, 3800.0, 3500.0], "log10_chance_per_collision": {"rev-vdW-DF2": [0.0, 0.0, 0.0], "r²SCAN+rVV10": [0.0, 0.0, 0.0], "optB88-vdW": [0.0, 0.0, 0.0], "RPBE": [-13.0, -11.9, -11.0], "range": [13.0, 11.9, 11.0], "range_without_RPBE": [0.0, 0.0, 0.0]}}}, "in_rev-vdW-DF2": {"apart": {"Al(acac)I2*": "Al to 2 Al; C to 1 Al; O to 1 Al (×2); I to 1 Al", "AlI2*": "Al to 2 Al; I to 1 Al (×2)", "acac*": "C to 1 Al (×2); O to 2 Al; O to 1 Al"}, "along_the_path": {"before": {"eV_against_the_top_on_the_structures_mesh": -0.65, "parting_Al1–O7_Å": 1.88, "bonded": "Al to 4 Al and 1 Cu; C to 1 Al; O to 1 Al (×2); I to 1 Al (×2)"}, "top": {"eV_against_the_top_on_the_structures_mesh": 0.0, "parting_Al1–O7_Å": 1.83, "bonded": "Al to 3 Al and 1 Cu; C to 1 Al; O to 1 Al (×2); I to 1 Al"}, "after": {"eV_against_the_top_on_the_structures_mesh": -0.23, "parting_Al1–O7_Å": 1.84, "bonded": "Al to 4 Al and 1 Cu; C to 1 Al; O to 1 Al; O to 2 Al; I to 1 Al"}}, "at_the_top": {"bonds_to_the_slab_Å": {"Al1–Cu(s)": [2.51], "Al1–Al(s)": [2.75, 2.94, 3.04], "C6–Al(s)": [2.13], "O7–Al(s)": [1.9], "O15–Al(s)": [1.76], "I16–Al(s)": [2.92]}, "own_bonds_Å": {"C2–C6": 1.52, "Al1–O7": 1.83, "C6–O7": 1.55, "C6–C8": 1.47, "C8–C10": 1.35, "C10–C11": 1.49, "C10–O15": 1.34, "Al1–I16": 2.73, "Al1–I17": 2.58}, "bader_charge_e": -1.97, "bader_charges_e": {"Al1": 1.88, "C2": 0.02, "C6": -0.2, "O7": -1.44, "C8": -0.04, "C10": 0.54, "C11": 0.03, "O15": -1.43, "I16": -0.71, "I17": -0.69}, "work_function_eV": {"clean": 4.06, "with_it": 4.07}, "d_band_centre_of_the_bonded_atoms_when_clean_eV": -3.83, "largest_move_of_a_slab_atom_Å": 0.65, "wavenumbers_cm-1": "63i 30 31 46 67 70 85 94 101 133 168 177 202 208 224 250 272 286 320 337 403 458 504 521 568 640 644 763 915 956 1008 1010 1018 1060 1170 1200 1322 1345 1357 1412 1414 1427 1429 1613 2905 2921 2964 2977 2993 3039 3066", "structure_Å": "Al1 0.00 0.00 1.77; C2 3.64 -1.64 2.90; H3 4.20 -2.53 3.24; H4 4.29 -1.06 2.24; H5 3.40 -1.02 3.79; C6 2.36 -2.08 2.21; O7 1.66 -0.77 1.78; C8 1.49 -2.84 3.14; H9 1.86 -3.04 4.15; C10 0.28 -3.32 2.78; C11 -0.62 -4.13 3.66; H12 -0.18 -4.29 4.65; H13 -0.80 -5.12 3.19; H14 -1.60 -3.64 3.77; O15 -0.20 -3.10 1.55; I16 0.63 2.40 2.92; I17 -2.04 -0.47 3.28; Cu(s) -0.29 0.02 -0.72; Al(s) 2.22 0.02 0.16; Al(s) -0.38 -2.40 -0.06; Al(s) -0.37 2.44 0.18; Al(s) 2.76 -3.10 0.38"}}, "notes": ["Whatever has over nine atoms other than H is in a wider cell than the rest. Each energy is taken against its own cell's clean slab.", "No barrier was sought between the gas and its adsorbed state."], "notes_on_the_results": {"doubts": ["acac* moves an atom of the slab by 0.8 Å, so it doesn't simply lie on the face as that was cut."]}, "run_times": ["a search for a fragment's poses with the learned potential PET-MAD (127 atoms): 925 s on 16 vCPUs (AMD EPYC).", "a search for a step's saddles with the learned potential PET-MAD, 2 runs (127 atoms): 3,055 to 6,463 s each on 16 vCPUs (AMD EPYC).", "rev-vdW-DF2 search for a saddle and its ends in our DFT code, with the learned potential PET-MAD choosing the steps, 3 runs (127 atoms): 911 to 1,324 s each on 16 vCPUs (AMD EPYC).", "rev-vdW-DF2 relaxation of a slab in our DFT code (110 atoms): 31 s on 16 vCPUs (AMD EPYC).", "rev-vdW-DF2 single point on a slab in our DFT code, with a search for lower electronic states, 3 runs (110 to 127 atoms): 31 to 349 s each on 16 vCPUs (AMD EPYC).", "r²SCAN+rVV10 single point on a slab in our DFT code, with a search for lower electronic states, 2 runs (110 to 127 atoms): 165 to 307 s each on 16 vCPUs (AMD EPYC).", "optB88-vdW single point on a slab in our DFT code, with a search for lower electronic states, 2 runs (110 to 127 atoms): 66 to 123 s each on 16 vCPUs (AMD EPYC).", "RPBE single point on a slab in our DFT code, with a search for lower electronic states, 2 runs (110 to 127 atoms): 41 to 91 s each on 16 vCPUs (AMD EPYC).", "searches for saddles and their ends with a learned potential, and not DFT (127 atoms): 34 s on one shared H100.", "rev-vdW-DF2 force constants of an adsorbate by finite differences in our DFT code, 3 runs (127 atoms): 955 to 1,106 s each on 16 vCPUs (AMD EPYC)."]}